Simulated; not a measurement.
{"formula": "BaSrPd2Al4", "space_group": "Amm2", "property": "optical response and colour of a metal", "method": {"name": "r²SCAN", "program": "dft", "known_error": "In our tests on 21 metals, its reflectance near 633 nm missed the measured one by 4 percentage points in the median, but by 19 to 28 in copper, TiN and AuAl₂, and in an earlier test by 38 in VN."}, "notes": ["The spectrum is that of independent particles, without local fields or spin–orbit coupling. The free electrons' damping isn't calculated, but taken as 0.1 eV. The transitions between bands are smeared by 0.1 eV, and their lifetimes, which would smooth peaks and dips, are left out.", "A reflectance is a flat surface's at normal incidence, and the colour is that of its mirror reflection in daylight. They and ε are means over polarisations. The film is free-standing and has that mean ε, and the sunlight is AM1.5G. The sphere is far smaller than the wavelength, and a value for a range is a mean over photon energy. The dip is the lowest clear local minimum from 390 to 750 nm, and its place is only rough.", "The lowest plasmon is taken as the first energy at which ε₁ rises through zero with an ε₂ under 2, or under 5 if that zero is sharp. The strongest peak of energy loss can lie far higher. Over 8 eV ε₁ often grazes zero, so the plasmon can be many eV wide, and another zero could have counted. Its energy hasn't been tested against measurement."], "values": {"unscreened_plasma_energy_of_free_electrons_eV": 3.91, "least_unscreened_plasma_energy_over_polarisations_eV": 3.16, "polarisation_of_plasmon_and_onset": "along b", "lowest_plasmon_eV": 11.6, "interband_onset_eV": null, "reflectance_percent": {"450 nm": 40, "550 nm": 42, "633 nm": 53, "650 nm": 55}, "permittivity_at_633_nm": {"ε1": -4.1, "ε2": 8.6}, "dip_in_reflectance": {"wavelength_nm": 390, "reflectance_percent": 37}, "interband_ε2": {"0.5 eV": 53, "0.75 eV": 51, "1 eV": 31, "1.25 eV": 18, "1.5 eV": 14, "2 eV": 8.2, "3 eV": 8.3, "5 eV": 4.7}, "plasmonic_quality_−ε1/ε2_at_633_nm": 0.48, "colour_CIELAB": {"L*": 72, "a*": 6, "b*": 5, "C*": 8}, "sunlight_absorbed_by_an_opaque_piece_percent": 42, "daylight_through_a_10_nm_film_percent": 45, "width_of_hyperbolic_range_eV": 0.0, "absorption_of_a_small_sphere_in_water_um2_per_um3": {"400 to 700 nm": 27, "700 to 1350 nm": 7.2}, "mean_interband_ε2_from_800_to_2500_nm": 32}, "structure": {"cell": {"a": 7.477, "b": 4.272, "c": 11.854}, "sites": [["Ba", "2a", 0, 0, 0], ["Sr", "2b", 0.5, 0, 0.0837], ["Pd", "2a", 0, 0, 0.2661], ["Pd", "2b", 0.5, 0, 0.8177], ["Al", "4c", 0.1904, 0, 0.7281], ["Al", "4c", 0.316, 0, 0.3528]], "relaxed_in": "r²SCAN", "starting_structure": "a calculated one from the Open Quantum Materials Database"}, "ground_state": {"method": "r²SCAN", "program": "dft", "energy_above_hull_meV_per_atom": 10, "magnetic_order": "none"}, "notes_on_the_results": {"notes": ["The free electrons' plasma energy is 3.91 eV (4.2 along a, 4.3 along b and 3.2 along c). The plasmon is given for light polarised along b, where the crystal conducts best. That polarisation's ε₁ first rises through zero at 3.07 eV, but with an ε₂ of 7.1 that is too damped to count as a plasmon. The lowest zero that is sharp, or has little loss, is the plasmon at 11.60 eV.", "Up to 8 eV, the mean ε₂ of the transitions between bands has a local peak of 11 at 3.4 eV. For light polarised along b, the ε₂ of the transitions between bands is already over 1 at 0.3 eV, the lowest energy that is looked at, so no onset is given. A clear window, in which it stays under 1 just above the plasmon, is looked for only where the plasmon lies under 5 eV.", "At 633 nm, by axis, ε is −3.9 + 8.1i along a, −6.1 + 8.1i along b and −2.5 + 9.8i along c. Depending on the polarisation, it reflects 51% along a, 59% along b and 48% along c, a contrast of 11 points.", "The absorption of a small sphere of it in water has no strong, clear peak between 0.5 and 5 eV, but rises to 94 μm² per μm³ by 5 eV. The sphere's plasmon needs ε₁ near −3.5 and a small ε₂.", "From 4.61 eV to 6.28 eV, ε₁ is negative for one polarisation and positive for another, and that is the widest of several such stretches. But to count as hyperbolic it has to be larger in size than ε₂ in both, and no such range is 0.05 eV wide. Within that stretch it comes nearest at 5.56 eV, where ε is −1.8 + 3.5i along a, −1.9 + 4.2i along b and 1.1 + 4.6i along c."]}, "run_times": {"this_property": ["r²SCAN single point with independent-particle optics (8 atoms, 324 k-points, 110 bands, k·p interpolation between the k-points): 2.0 min on 4 vCPUs (AMD EPYC)."]}}